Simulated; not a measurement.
{"formula": "MgRhPuO6", "space_group": "P-31c", "property": "orbital make-up of the electronic states", "method": {"name": "r²SCAN+U (U = 1 eV on Pu), with Löwdin's projections of the states", "program": "dft", "known_error": "We haven't tested it with a U on an f shell, and without a U another choice of orbitals often changes a share by 10 to 60% of itself, and typically moves a centre by 0.1 eV, or by 0.3 for an early metal's d and 0.7 for a metal's p."}, "notes": ["The DFT code projects the states on free atoms' orbitals, made orthogonal by Löwdin's method, and our own script averages over energy, so counts and shares are approximate.", "A shell's centre is the mean energy of the middle 80% of its filled states, over all its element's atoms, and its marks are the means around their 10% and 90% points. Its count includes its share of the bonds, so a formally empty shell has one too.", "What a shell has below the lowest energy that is counted, as in the 2s bands of N, O and F, is left out, so its count can be short.", "Energies are from the valence-band top, and states are counted down to −12 eV. A shell may have gaps between its marks, so its centre is a mean and needn't be a level. Weight in a distant band can pull a mark far out, and the centre too.", "The U lowers the filled states of the shell that it acts on and raises the empty ones, so these figures depend on its size.", "In reality the 5f states of Pu are much changed by spin–orbit coupling and by correlation, which are left out, so their figures are only a rough guide.", "The shares of the highest filled and the lowest empty state are means over any states that are degenerate with them. Those within 0.3 eV can differ, since a flatter band nearby can outweigh that state.", "The rest of the states lies in shells that aren't named, such as most elements' outer s, or in no orbital, as between the atoms. Most metals' empty p shells aren't projected on, so their neighbours' counts and shares take in part of that weight.", "The d shell of Pu is wide enough to take in part of the neighbours' states, so its weight in the filled states can be too high.", "The remaining notes are on the crystal's structure and ground state.", "r²SCAN+U can choose the wrong magnetic order, or give one to a crystal that really has none."], "caution": "The crystal's structure or ground state is in some doubt; see the notes after the results.", "values": {"filled_shells": {"Rh 4d": {"electrons_per_atom": 7.1, "centre_eV": -2.88, "lower_mark_eV": -5.8, "upper_mark_eV": -0.3}, "Pu 6d": {"electrons_per_atom": 1.6, "centre_eV": -4.72, "lower_mark_eV": -6.0, "upper_mark_eV": -2.3}, "Pu 5f": {"electrons_per_atom": 4.7, "centre_eV": -2.56, "lower_mark_eV": -4.5, "upper_mark_eV": -0.8}, "O 2p": {"electrons_per_atom": 4.7, "centre_eV": -3.49, "lower_mark_eV": -5.6, "upper_mark_eV": -1.2}}, "shares_within_0.3_eV_of_the_valence_band_top_percent": {"O 2p": 45, "Rh 4d": 43, "Pu 5f": 10, "Pu 6d": 1, "the rest": 2}, "shares_within_0.3_eV_of_the_conduction_band_bottom_percent": {"Pu 5f": 73, "O 2p": 19, "Rh 4d": 5, "the rest": 2}, "shares_of_the_highest_filled_state_percent": {"O 2p": 47, "Rh 4d": 45, "Pu 5f": 5, "Pu 6d": 1, "the rest": 2}, "shares_of_the_lowest_empty_state_percent": {"Pu 5f": 78, "O 2p": 15, "Rh 4d": 4, "the rest": 2}}, "structure": {"cell": {"a": 5.102, "c": 9.277}, "sites": [["Mg", "2b", 0, 0, 0], ["Rh", "2c", "1/3", "2/3", 0.25], ["Pu", "2d", "2/3", "1/3", 0.25], ["O", "12i", 0.0038, 0.3403, 0.1303]], "relaxed_in": "r²SCAN+U (U = 1 eV on Pu)", "starting_structure": "a calculated one from the Alexandria database"}, "ground_state": {"method": "r²SCAN+U", "program": "dft", "energy_above_hull_meV_per_atom": 137, "magnetic_order": "antiferromagnetic", "kind_of_order_is_decided_in_this_method": false}, "notes_on_the_results": {"notes": ["The remaining notes are on the crystal's structure and ground state.", "The ground state's moments on plutonium are the spins alone, without the orbital moments that spin–orbit coupling brings. The real moments on plutonium, and their order, may be quite different, or they may vanish.", "The magnetic order is undecided, since the lowest states are too close to rank with confidence.", "The electrons with a U may settle in several states, and this is the lowest that a search found in this cell."]}, "run_times": {"this_property": ["r²SCAN+U single point with density of states (18 atoms, 196 k-points, 1,014-point k-mesh for the density of states, spin-polarised): 2.0 min on 16 vCPUs (Intel Xeon)."]}}